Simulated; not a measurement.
{"material": "Ca on 6H-SiC(0001)", "family": "contacts to silicon carbide", "design": {"semiconductor": "6H-SiC", "face": "(0001)", "contact": "Ca"}, "name": "Ca on 6H-SiC(0001)", "semiconductor": "6H-SiC", "semiconductor_face": "(0001)", "contact": "Ca", "contact_structure": "fcc", "contact_space_group": "Fm-3m", "spin": "none, so any magnetic order is left out", "terminating_element": null, "segregated_element": null, "method": "Periodic cells of alternating semiconductor and contact, each with two interfaces and its own orientation of the contact, which takes the strain. The learned potential PET-MAD chose each cell's endings and arrangement. Our DFT code then relaxed all but the semiconductor's middle in r²SCAN (PAW, 480 eV). A barrier joins r²SCAN's Fermi level to the bulk's HSE06 band edges through the electrostatic potential in that middle, with spin–orbit coupling in the valence edge. It is the named face's, and the interface energy is the mean of that face's and the opposite one's. The interface energy is against the bulk semiconductor and the strained contact, whose strain energy is the learned potential's, at the chemical potentials given, which are in the middle of any range that is left free, and against the pure element for any added atoms. That with no reservoir has each cell at the potentials that favour it least, of those that the two crystals allow. A relaxation has settled once its forces are under 0.12 eV/Å and the next step promises under 0.03 eV, or once they are under 0.35 eV/Å and two steps have gained under 0.03 eV.", "check_against_measurements": {"summary": "This method failed its comparison with measurements on such contacts. Against 8 published barriers of cleanly laid or reacted contacts on bare 6H-SiC, it was 0.39 eV off (root mean square), and 0.18 eV too high on average. Seven more, on oxygen-covered 3C-SiC, were 0.71 eV too low. Over all 15, the difference between two contacts was 0.51 eV off, which is worse than the 0.41 eV of predicting none, and had the right sign in only 12 of 23 pairs that differ by 0.2 eV or more. Most compounds, and interface energies, are unchecked. The calculated gaps are 0.11 to 0.14 eV under the measured ones in Hara's thesis (Kyoto University). So these values are this method's, and aren't known to be a real contact's.", "properties": {}}, "notes": ["on this polar face the barrier is rough, as the potential's slope in the semiconductor's middle is followed in a straight line to the face", "every interface is clean and at 0 K; the search lets the outer 3 to 4 Å of each crystal mix, which for a reactive metal can take up most or all of the contact, as that may be only 11 Å thick", "the search is short and can miss the lowest arrangement, and the barriers have no image lowering or band bending", "the k-mesh is shifted to leave out the zone's centre, so states at a band's very edge aren't sampled; a negative barrier means that the Fermi level lies in the band, and its size is rough", "VASP supplied the band edges' small steps from the k-mesh to the true extrema, and the spin–orbit shift", "the search could add or remove outer atoms, so the element that meets the contact needn't be the one that usually ends this face"], "caution": "Some of these results are doubtful; see the notes after them.", "electron_barrier_eV": 1.14, "hole_barrier_eV": 1.77, "hse06_band_gap_eV": 2.91, "interface_energy_J_per_m2": 0.94, "interface_energy_with_no_reservoir_J_per_m2": 1.02, "values_are": "means over the cells", "cells_without_a_result": 0, "barrier_standard_error_eV": 0.19, "barrier_standard_error_is": "from the 0.27 eV by which such a contact's cells usually scatter", "chemical_potentials_against_the_elements_eV": {"Si": -0.36, "C": -0.36, "Ca": 0.0}, "cells": [{"contact_face": "(100)", "contact_strains_percent": [-0.5, -4.3], "area_angstrom2": 73.8, "formula": "C81Ca26Si84", "electron_barrier_eV": 1.31, "hole_barrier_eV": 1.6, "interface_energy_J_per_m2": 0.97, "rough_electron_barrier_at_the_opposite_face_eV": 2.43, "k_mesh": [6, 2, 1], "largest_force_eV_per_angstrom": 0.122, "relaxation_settled": true, "thickest_mixed_layer_angstrom": 2.4, "contact_atoms": 26, "contact_atoms_over_3.6_angstrom_from_the_semiconductors": 10, "structure_from_the_learned_potential": {"lattice_angstrom": [[0.0, 5.329, 0.0], [-13.845, -2.664, 0.0], [-2.324, -0.116, 37.52]], "species": ["Ca", "Ca", "Ca", "Ca", "Ca", "Si", "Ca", "Ca", "Ca", "Ca", "Ca", "Ca", "C", "C", "C", "C", "C", "C", "C", "C", "C", "Si", "Si", "Si", "Si", "Si", "Si", "Si", "Si", "Si", "C", "C", "C", "C", "C", "C", "C", "C", "C", "Si", "Si", "Si", "Si", "Si", "Si", "Si", "Si", "Si", "C", "C", "C", "C", "C", "C", "C", "C", "C", "Si", "Si", "Si", "Si", "Si", "Si", "Si", "Si", "Si", "C", "C", "C", "C", "C", "C", "C", "C", "C", "Si", "Si", "Si", "Si", "Si", "Si", "Si", "Si", "Si", "C", "C", "C", "C", "C", "C", "C", "C", "C", "Si", "Si", "Si", "Si", "Si", "Si", "Si", "Si", "Si", "C", "C", "C", "C", "C", "C", "C", "C", "C", "Si", "Si", "Si", "Si", "Si", "Si", "Si", "Si", "Si", "C", "C", "C", "C", "C", "C", "C", "C", "C", "Si", "Si", "Si", "Si", "Si", "Si", "Si", "Si", "Si", "C", "C", "C", "C", "C", "C", "C", "C", "C", "Si", "Si", "Si", "Si", "Si", "Si", "Si", "Si", "Si", "C", "C", "C", "C", "C", "C", "C", "C", "C", "Si", "Si", "Si", "Si", "Si", "Si", "Si", "Si", "Si", "Si", "Ca", "Ca", "Si", "Ca", "Ca", "Ca", "Ca", "Ca", "Ca", "Ca", "Ca", "Ca", "Ca", "Ca", "Ca", "Ca"], "cartesian_positions_angstrom": [[-7.6, 2.989, -15.826], [-10.375, 0.29, -15.817], [-2.065, 2.978, -15.772], [-13.084, 2.964, -15.719], [-4.851, 0.338, -15.667], [-10.209, 2.933, -14.497], [-12.077, 2.226, -12.281], [-0.854, 2.474, -12.257], [-9.604, -0.126, -12.228], [-4.688, 2.674, -12.242], [-2.891, -0.019, -12.213], [-7.836, 2.618, -12.165], [-3.046, 3.556, -10.49], [-4.586, 0.9, -10.473], [-6.17, 3.531, -10.466], [-7.747, 0.89, -10.456], [-9.249, -1.765, -10.404], [-1.512, 0.907, -10.408], [-10.807, 0.892, -10.375], [-13.805, 0.888, -10.354], [-12.315, -1.802, -10.306], [-4.636, -0.872, -9.851], [-7.69, -0.872, -9.822], [-6.165, 1.741, -9.833], [-1.491, 4.451, -9.795], [-3.052, 1.795, -9.795], [-9.282, 1.788, -9.773], [-10.806, -0.899, -9.759], [-13.808, -0.906, -9.727], [-12.315, 1.753, -9.667], [-4.614, -0.89, -7.92], [-7.69, -0.888, -7.893], [-6.156, 1.768, -7.908], [-3.079, 1.783, -7.885], [-1.543, 4.442, -7.875], [-9.233, 1.777, -7.862], [-10.765, -0.888, -7.84], [-0.006, 1.776, -7.824], [-12.307, 1.77, -7.789], [-4.623, 2.666, -7.278], [-3.083, 0.001, -7.269], [-7.69, 2.664, -7.268], [-6.154, -0.004, -7.272], [-9.224, -0.001, -7.247], [-1.545, 2.669, -7.24], [-0.01, -0.002, -7.216], [-10.762, 2.668, -7.216], [-12.304, -0.012, -7.205], [-12.307, -0.006, -5.317], [-9.225, -0.001, -5.343], [-10.765, 2.663, -5.324], [-6.151, 0.001, -5.362], [-7.689, 2.665, -5.357], [-3.083, 0.002, -5.359], [-4.62, 2.667, -5.366], [-0.008, -0.002, -5.325], [-1.545, 2.666, -5.34], [-0.006, 1.776, -4.717], [-10.763, -0.889, -4.717], [-12.308, 1.775, -4.717], [-7.687, -0.889, -4.731], [-9.224, 1.775, -4.725], [-4.618, 4.441, -4.734], [-6.153, 1.777, -4.735], [-1.547, 4.441, -4.723], [-3.084, 1.778, -4.732], [0.0, 1.776, -2.831], [-10.768, -0.888, -2.831], [-12.307, 1.776, -2.831], [-7.692, -0.888, -2.831], [-9.23, 1.776, -2.831], [-4.615, 4.441, -2.831], [-6.153, 1.776, -2.831], [-1.538, 4.441, -2.831], [-3.077, 1.776, -2.831], [-1.538, 0.888, -2.204], [-12.307, -1.776, -2.204], [0.0, 3.553, -2.204], [-9.23, -1.776, -2.204], [-10.768, 0.888, -2.204], [-6.153, 3.553, -2.204], [-7.692, 0.888, -2.204], [-3.077, 3.553, -2.204], [-4.615, 0.888, -2.204], [-1.538, 0.888, -0.317], [-12.307, -1.776, -0.317], [0.0, 3.553, -0.317], [-9.23, -1.776, -0.317], [-10.768, 0.888, -0.317], [-6.153, 3.553, -0.317], [-7.692, 0.888, -0.317], [-3.077, 3.553, -0.317], [-4.615, 0.888, -0.317], [-12.307, 0.0, 0.314], [-9.23, 0.0, 0.314], [-10.768, 2.664, 0.314], [-6.153, 0.0, 0.314], [-7.692, 2.664, 0.314], [-3.077, 0.0, 0.314], [-4.615, 2.664, 0.314], [0.0, 0.0, 0.314], [-1.538, 2.664, 0.314], [-12.307, 0.0, 2.206], [-9.23, 0.0, 2.206], [-10.768, 2.664, 2.206], [-6.153, 0.0, 2.206], [-7.692, 2.664, 2.206], [-3.077, 0.0, 2.206], [-4.615, 2.664, 2.206], [0.0, 0.0, 2.206], [-1.538, 2.664, 2.206], [-1.538, 0.888, 2.831], [-12.307, -1.776, 2.831], [0.0, 3.553, 2.831], [-9.23, -1.776, 2.831], [-10.768, 0.888, 2.831], [-6.153, 3.553, 2.831], [-7.692, 0.888, 2.831], [-3.077, 3.553, 2.831], [-4.615, 0.888, 2.831], [-1.535, 0.883, 4.722], [-12.308, -1.774, 4.724], [-0.002, 3.551, 4.726], [-9.228, -1.778, 4.724], [-10.768, 0.89, 4.723], [-6.155, 3.554, 4.723], [-7.696, 0.883, 4.719], [-3.074, 3.555, 4.722], [-4.613, 0.894, 4.718], [-0.004, 1.775, 5.355], [-10.765, -0.888, 5.345], [-12.308, 1.778, 5.347], [-7.694, -0.89, 5.356], [-9.228, 1.774, 5.352], [-4.615, 4.449, 5.336], [-6.162, 1.773, 5.335], [-1.537, 4.437, 5.357], [-3.067, 1.778, 5.339], [-6.168, 1.77, 7.22], [-4.612, -0.874, 7.222], [-3.061, 1.783, 7.229], [-10.762, -0.889, 7.233], [-12.31, 1.776, 7.235], [-9.223, 1.774, 7.248], [-0.013, 1.774, 7.254], [-7.694, -0.887, 7.26], [-1.539, 4.441, 7.265], [-4.623, 2.661, 7.786], [-12.306, -0.007, 7.845], [-10.766, 2.662, 7.855], [-3.077, 0.016, 7.864], [-6.153, 0.002, 7.868], [-9.236, 0.003, 7.888], [-7.69, 2.666, 7.886], [-13.84, 2.662, 7.887], [-1.535, 2.671, 7.907], [-4.639, 2.654, 9.627], [-12.307, -0.025, 9.721], [-10.758, 2.651, 9.745], [-3.087, 0.04, 9.783], [-6.137, -0.005, 9.794], [-9.241, 0.011, 9.812], [-13.836, 2.654, 9.798], [-7.678, 2.679, 9.81], [-1.539, 2.689, 9.873], [-4.589, 4.376, 10.305], [-3.142, 1.853, 10.382], [-12.274, 1.718, 10.378], [-6.112, 1.782, 10.413], [-10.804, -0.922, 10.405], [-9.232, 1.808, 10.449], [-13.787, -0.905, 10.454], [-7.696, -0.851, 10.452], [-1.549, 4.508, 10.469], [-3.963, 3.349, 12.444], [-1.271, 2.326, 13.038], [-7.333, 2.911, 12.947], [-2.035, 4.926, 12.841], [-9.796, 0.192, 12.973], [-12.584, 2.834, 13.07], [-4.882, 0.616, 13.051], [-4.386, 3.004, 15.749], [-1.565, 0.087, 15.86], [-9.89, 2.861, 16.048], [-12.581, 0.153, 16.119], [-7.203, 0.244, 16.068], [-7.087, 2.889, 18.906], [-4.356, 0.214, 18.793], [-12.699, 2.836, 18.942], [-9.838, 0.199, 18.872], [-1.669, 2.839, 18.781]]}, "structure_relaxed_in_r2scan": {"lattice_angstrom": [[0.0, 5.329, 0.0], [-13.845, -2.664, 0.0], [-2.363, -0.102, 37.393]], "species": ["Ca", "Ca", "Ca", "Ca", "Ca", "Si", "Ca", "Ca", "Ca", "Ca", "Ca", "Ca", "C", "C", "C", "C", "C", "C", "C", "C", "C", "Si", "Si", "Si", "Si", "Si", "Si", "Si", "Si", "Si", "C", "C", "C", "C", "C", "C", "C", "C", "C", "Si", "Si", "Si", "Si", "Si", "Si", "Si", "Si", "Si", "C", "C", "C", "C", "C", "C", "C", "C", "C", "Si", "Si", "Si", "Si", "Si", "Si", "Si", "Si", "Si", "C", "C", "C", "C", "C", "C", "C", "C", "C", "Si", "Si", "Si", "Si", "Si", "Si", "Si", "Si", "Si", "C", "C", "C", "C", "C", "C", "C", "C", "C", "Si", "Si", "Si", "Si", "Si", "Si", "Si", "Si", "Si", "C", "C", "C", "C", "C", "C", "C", "C", "C", "Si", "Si", "Si", "Si", "Si", "Si", "Si", "Si", "Si", "C", "C", "C", "C", "C", "C", "C", "C", "C", "Si", "Si", "Si", "Si", "Si", "Si", "Si", "Si", "Si", "C", "C", "C", "C", "C", "C", "C", "C", "C", "Si", "Si", "Si", "Si", "Si", "Si", "Si", "Si", "Si", "C", "C", "C", "C", "C", "C", "C", "C", "C", "Si", "Si", "Si", "Si", "Si", "Si", "Si", "Si", "Si", "Si", "Ca", "Ca", "Si", "Ca", "Ca", "Ca", "Ca", "Ca", "Ca", "Ca", "Ca", "Ca", "Ca", "Ca", "Ca", "Ca"], "cartesian_positions_angstrom": [[-7.551, 3.017, -15.838], [-10.368, 0.304, -15.75], [-2.057, 3.016, -15.745], [-13.051, 3.0, -15.67], [-4.775, 0.337, -15.687], [-10.154, 2.961, -14.508], [-12.026, 2.198, -12.257], [-0.86, 2.468, -12.203], [-9.555, -0.105, -12.158], [-4.676, 2.666, -12.159], [-2.908, -0.026, -12.129], [-7.835, 2.639, -12.124], [-3.043, 3.545, -10.481], [-4.594, 0.891, -10.465], [-6.176, 3.529, -10.463], [-7.75, 0.883, -10.462], [-9.263, -1.774, -10.412], [-1.513, 0.901, -10.397], [-10.816, 0.892, -10.38], [-13.804, 0.886, -10.345], [-12.322, -1.801, -10.316], [-4.647, -0.874, -9.832], [-7.7, -0.872, -9.811], [-6.179, 1.73, -9.822], [-1.485, 4.446, -9.777], [-3.051, 1.786, -9.775], [-9.29, 1.781, -9.764], [-10.82, -0.9, -9.752], [-13.803, -0.915, -9.715], [-12.317, 1.754, -9.658], [-4.616, -0.892, -7.914], [-7.696, -0.89, -7.894], [-6.16, 1.767, -7.905], [-3.08, 1.781, -7.876], [-1.544, 4.442, -7.868], [-9.238, 1.778, -7.862], [-10.768, -0.888, -7.844], [-0.006, 1.776, -7.825], [-12.308, 1.771, -7.793], [-4.626, 2.663, -7.274], [-3.084, -0.002, -7.264], [-7.696, 2.664, -7.266], [-6.16, -0.006, -7.271], [-9.23, -0.0, -7.247], [-1.543, 2.669, -7.236], [-0.009, -0.002, -7.216], [-10.764, 2.67, -7.217], [-12.303, -0.011, -7.206], [-12.309, -0.006, -5.317], [-9.227, -0.001, -5.342], [-10.766, 2.663, -5.324], [-6.151, -0.001, -5.36], [-7.688, 2.666, -5.355], [-3.083, 0.001, -5.355], [-4.619, 2.666, -5.363], [-0.009, -0.003, -5.325], [-1.545, 2.666, -5.337], [-0.006, 1.775, -4.716], [-10.764, -0.889, -4.718], [-12.308, 1.775, -4.716], [-7.69, -0.888, -4.732], [-9.225, 1.774, -4.726], [-4.617, 4.44, -4.733], [-6.154, 1.777, -4.734], [-1.547, 4.441, -4.721], [-3.084, 1.777, -4.73], [0.0, 1.776, -2.831], [-10.768, -0.888, -2.831], [-12.307, 1.776, -2.831], [-7.692, -0.888, -2.831], [-9.23, 1.776, -2.831], [-4.615, 4.441, -2.831], [-6.153, 1.776, -2.831], [-1.538, 4.441, -2.831], [-3.077, 1.776, -2.831], [-1.538, 0.888, -2.204], [-12.307, -1.776, -2.204], [0.0, 3.553, -2.204], [-9.23, -1.776, -2.204], [-10.768, 0.888, -2.204], [-6.153, 3.553, -2.204], [-7.692, 0.888, -2.204], [-3.077, 3.553, -2.204], [-4.615, 0.888, -2.204], [-1.538, 0.888, -0.317], [-12.307, -1.776, -0.317], [0.0, 3.553, -0.317], [-9.23, -1.776, -0.317], [-10.768, 0.888, -0.317], [-6.153, 3.553, -0.317], [-7.692, 0.888, -0.317], [-3.077, 3.553, -0.317], [-4.615, 0.888, -0.317], [-12.307, 0.0, 0.314], [-9.23, 0.0, 0.314], [-10.768, 2.664, 0.314], [-6.153, 0.0, 0.314], [-7.692, 2.664, 0.314], [-3.077, 0.0, 0.314], [-4.615, 2.664, 0.314], [0.0, 0.0, 0.314], [-1.538, 2.664, 0.314], [-12.307, 0.0, 2.206], [-9.23, 0.0, 2.206], [-10.768, 2.664, 2.206], [-6.153, 0.0, 2.206], [-7.692, 2.664, 2.206], [-3.077, 0.0, 2.206], [-4.615, 2.664, 2.206], [0.0, 0.0, 2.206], [-1.538, 2.664, 2.206], [-1.538, 0.888, 2.831], [-12.307, -1.776, 2.831], [0.0, 3.553, 2.831], [-9.23, -1.776, 2.831], [-10.768, 0.888, 2.831], [-6.153, 3.553, 2.831], [-7.692, 0.888, 2.831], [-3.077, 3.553, 2.831], [-4.615, 0.888, 2.831], [-1.534, 0.885, 4.724], [-12.304, -1.774, 4.727], [0.002, 3.551, 4.729], [-9.224, -1.777, 4.727], [-10.762, 0.892, 4.726], [-6.155, 3.559, 4.727], [-7.693, 0.886, 4.72], [-3.073, 3.556, 4.726], [-4.616, 0.899, 4.72], [-0.0, 1.774, 5.352], [-10.761, -0.886, 5.348], [-12.304, 1.778, 5.349], [-7.694, -0.884, 5.359], [-9.223, 1.777, 5.357], [-4.614, 4.454, 5.332], [-6.164, 1.778, 5.337], [-1.532, 4.439, 5.357], [-3.065, 1.777, 5.338], [-6.163, 1.778, 7.224], [-4.609, -0.874, 7.217], [-3.058, 1.78, 7.229], [-10.758, -0.887, 7.237], [-12.305, 1.774, 7.237], [-9.219, 1.779, 7.258], [-0.012, 1.768, 7.251], [-7.692, -0.881, 7.266], [-1.535, 4.44, 7.269], [-4.617, 2.664, 7.784], [-12.305, -0.013, 7.851], [-10.765, 2.662, 7.866], [-3.074, 0.014, 7.861], [-6.147, 0.006, 7.864], [-9.236, 0.008, 7.905], [-7.686, 2.676, 7.898], [-13.832, 2.659, 7.897], [-1.53, 2.668, 7.908], [-4.624, 2.661, 9.624], [-12.297, -0.05, 9.715], [-10.758, 2.642, 9.751], [-3.082, 0.034, 9.786], [-6.127, 0.004, 9.791], [-9.241, 0.016, 9.829], [-13.819, 2.646, 9.808], [-7.667, 2.692, 9.823], [-1.528, 2.682, 9.869], [-4.59, 4.378, 10.301], [-3.129, 1.847, 10.369], [-12.262, 1.677, 10.386], [-6.104, 1.796, 10.416], [-10.802, -0.943, 10.423], [-9.226, 1.819, 10.465], [-13.773, -0.91, 10.48], [-7.688, -0.827, 10.475], [-1.535, 4.502, 10.465], [-3.985, 3.293, 12.453], [-1.31, 2.292, 12.986], [-7.4, 2.852, 12.841], [-2.103, 4.884, 12.851], [-9.79, 0.211, 12.857], [-12.535, 2.942, 12.906], [-5.001, 0.55, 12.921], [-4.39, 2.965, 15.638], [-1.584, 0.035, 15.792], [-9.915, 2.869, 16.012], [-12.617, 0.185, 16.044], [-7.227, 0.221, 16.018], [-7.071, 2.899, 18.771], [-4.35, 0.218, 18.684], [-12.734, 2.86, 18.914], [-9.877, 0.224, 18.78], [-1.684, 2.851, 18.719]]}}, {"contact_face": "(111)", "contact_strains_percent": [3.4, 3.4], "area_angstrom2": 57.4, "formula": "C63Ca21Si64", "electron_barrier_eV": 0.97, "hole_barrier_eV": 1.94, "interface_energy_J_per_m2": 0.91, "rough_electron_barrier_at_the_opposite_face_eV": 1.92, "k_mesh": [4, 4, 1], "largest_force_eV_per_angstrom": 0.145, "relaxation_settled": true, "thickest_mixed_layer_angstrom": 0.0, "contact_atoms": 21, "contact_atoms_over_3.6_angstrom_from_the_semiconductors": 11, "structure_from_the_learned_potential": {"lattice_angstrom": [[-1.538, 7.993, 0.0], [-6.153, -5.329, 0.0], [0.785, 3.927, 38.232]], "species": ["Ca", "Ca", "Ca", "Ca", "Ca", "C", "C", "C", "C", "C", "C", "C", "Si", "Si", "Si", "Si", "Si", "Si", "Si", "C", "C", "C", "C", "C", "C", "C", "Si", "Si", "Si", "Si", "Si", "Si", "Si", "C", "C", "C", "C", "C", "C", "C", "Si", "Si", "Si", "Si", "Si", "Si", "Si", "C", "C", "C", "C", "C", "C", "C", "Si", "Si", "Si", "Si", "Si", "Si", "Si", "C", "C", "C", "C", "C", "C", "C", "Si", "Si", "Si", "Si", "Si", "Si", "Si", "C", "C", "C", "C", "C", "C", "C", "Si", "Si", "Si", "Si", "Si", "Si", "Si", "C", "C", "C", "C", "C", "C", "C", "Si", "Si", "Si", "Si", "Si", "Si", "Si", "C", "C", "C", "C", "C", "C", "C", "Si", "Si", "Si", "Si", "Si", "Si", "Si", "C", "C", "C", "C", "C", "C", "C", "Si", "Si", "Si", "Si", "Si", "Si", "Si", "Si", "Ca", "Ca", "Ca", "Ca", "Ca", "Ca", "Ca", "Ca", "Ca", "Ca", "Ca", "Ca", "Ca", "Ca", "Ca", "Ca"], "cartesian_positions_angstrom": [[-4.625, 4.444, -12.347], [-3.106, -0.153, -12.191], [-1.665, 2.766, -12.193], [-7.554, 2.721, -12.195], [-6.156, 0.005, -12.146], [-1.54, 0.887, -10.484], [-6.192, -1.768, -10.428], [-1.513, 6.244, -10.427], [-4.606, 0.851, -10.427], [-3.078, -1.812, -10.395], [-6.126, 3.569, -10.396], [-3.108, 3.568, -10.396], [-6.139, -3.533, -9.797], [-1.531, -0.915, -9.796], [-3.104, 1.78, -9.796], [-4.626, -0.94, -9.771], [-1.579, 4.473, -9.772], [-6.107, 1.793, -9.771], [-4.617, 4.439, -9.688], [-6.161, -3.554, -7.883], [-1.536, -0.885, -7.882], [-3.075, 1.77, -7.882], [-1.544, 4.448, -7.866], [-4.622, -0.897, -7.866], [-6.145, 1.774, -7.866], [-4.616, 4.439, -7.816], [-1.542, 2.665, -7.252], [-6.152, -5.329, -7.253], [-3.078, -0.005, -7.252], [-6.155, -0.002, -7.243], [-4.627, -2.668, -7.229], [-3.074, 5.337, -7.229], [-4.609, 2.654, -7.228], [-4.62, -2.666, -5.339], [-6.155, -0.001, -5.346], [-3.077, -0.003, -5.352], [-4.614, 2.66, -5.339], [-0.0, 0.001, -5.352], [-1.542, 2.663, -5.352], [-3.077, 5.332, -5.339], [-6.157, -3.554, -4.724], [-1.538, 4.439, -4.724], [-4.616, -0.888, -4.724], [-6.155, 1.774, -4.724], [-1.538, -0.886, -4.724], [-3.076, 1.772, -4.723], [-4.616, 4.44, -4.722], [-6.153, -3.553, -2.831], [-1.538, 4.441, -2.831], [-4.615, -0.888, -2.831], [-6.153, 1.776, -2.831], [-1.538, -0.888, -2.831], [-3.077, 1.776, -2.831], [-4.615, 4.441, -2.831], [-1.538, 0.888, -2.204], [-3.077, 3.553, -2.204], [-6.153, -1.776, -2.204], [-1.538, 6.217, -2.204], [-3.077, -1.776, -2.204], [-4.615, 0.888, -2.204], [-6.153, 3.553, -2.204], [-1.538, 0.888, -0.317], [-3.077, 3.553, -0.317], [-6.153, -1.776, -0.317], [-1.538, 6.217, -0.317], [-3.077, -1.776, -0.317], [-4.615, 0.888, -0.317], [-6.153, 3.553, -0.317], [-4.615, -2.664, 0.314], [-6.153, 0.0, 0.314], [-3.077, 0.0, 0.314], [-4.615, 2.664, 0.314], [0.0, 0.0, 0.314], [-1.538, 2.664, 0.314], [-3.077, 5.329, 0.314], [-4.615, -2.664, 2.206], [-6.153, 0.0, 2.206], [-3.077, 0.0, 2.206], [-4.615, 2.664, 2.206], [0.0, 0.0, 2.206], [-1.538, 2.664, 2.206], [-3.077, 5.329, 2.206], [-1.538, 0.888, 2.831], [-3.077, 3.553, 2.831], [-6.153, -1.776, 2.831], [-1.538, 6.217, 2.831], [-3.077, -1.776, 2.831], [-4.615, 0.888, 2.831], [-6.153, 3.553, 2.831], [-1.537, 0.886, 4.723], [-3.08, 3.554, 4.723], [-6.152, -1.773, 4.723], [-1.538, 6.228, 4.721], [-3.076, -1.775, 4.734], [-4.624, 0.884, 4.722], [-6.144, 3.548, 4.722], [-6.139, -3.558, 5.328], [-1.54, 4.457, 5.328], [-4.617, -0.888, 5.358], [-6.153, 1.777, 5.36], [-1.537, -0.886, 5.358], [-3.089, 1.768, 5.327], [-4.614, 4.44, 5.359], [-3.098, 1.762, 7.21], [-6.131, -3.559, 7.211], [-1.544, 4.468, 7.21], [-1.537, -0.883, 7.268], [-4.615, 4.439, 7.269], [-4.621, -0.884, 7.267], [-6.154, 1.781, 7.28], [-1.54, 2.667, 7.705], [-3.076, -0.006, 7.889], [-4.61, -2.656, 7.889], [-3.086, 5.334, 7.889], [-4.612, 2.665, 7.897], [-6.159, 0.002, 7.893], [-7.693, 2.672, 7.895], [-1.542, 2.666, 9.514], [-3.057, -0.009, 9.816], [-4.618, -2.636, 9.815], [-3.101, 5.318, 9.817], [-4.601, 2.65, 9.842], [-6.15, -5.302, 9.838], [-6.182, -0.004, 9.837], [-6.218, -3.475, 10.275], [-2.984, 1.796, 10.278], [-1.573, 4.35, 10.279], [-4.615, -0.857, 10.516], [-1.518, -0.902, 10.519], [-4.646, 4.434, 10.521], [-6.157, 1.778, 10.53], [-1.544, 2.668, 12.174], [-6.127, -4.889, 12.993], [-4.256, 2.422, 12.993], [-6.558, -0.194, 13.016], [-3.068, -1.752, 13.114], [-4.595, 0.024, 16.32], [-1.553, 2.618, 15.871], [-5.457, 3.956, 16.29], [-2.297, 6.589, 16.314], [-5.411, -2.27, 19.388], [-2.298, 0.41, 19.442], [-6.177, 1.745, 19.472], [-3.093, 4.329, 19.374], [-6.172, -4.373, 22.675], [-2.998, -1.881, 22.636], [-6.949, -0.506, 22.514], [-3.936, 2.103, 22.663]]}, "structure_relaxed_in_r2scan": {"lattice_angstrom": [[-1.538, 7.993, 0.0], [-6.153, -5.329, 0.0], [0.774, 3.964, 38.187]], "species": ["Ca", "Ca", "Ca", "Ca", "Ca", "C", "C", "C", "C", "C", "C", "C", "Si", "Si", "Si", "Si", "Si", "Si", "Si", "C", "C", "C", "C", "C", "C", "C", "Si", "Si", "Si", "Si", "Si", "Si", "Si", "C", "C", "C", "C", "C", "C", "C", "Si", "Si", "Si", "Si", "Si", "Si", "Si", "C", "C", "C", "C", "C", "C", "C", "Si", "Si", "Si", "Si", "Si", "Si", "Si", "C", "C", "C", "C", "C", "C", "C", "Si", "Si", "Si", "Si", "Si", "Si", "Si", "C", "C", "C", "C", "C", "C", "C", "Si", "Si", "Si", "Si", "Si", "Si", "Si", "C", "C", "C", "C", "C", "C", "C", "Si", "Si", "Si", "Si", "Si", "Si", "Si", "C", "C", "C", "C", "C", "C", "C", "Si", "Si", "Si", "Si", "Si", "Si", "Si", "C", "C", "C", "C", "C", "C", "C", "Si", "Si", "Si", "Si", "Si", "Si", "Si", "Si", "Ca", "Ca", "Ca", "Ca", "Ca", "Ca", "Ca", "Ca", "Ca", "Ca", "Ca", "Ca", "Ca", "Ca", "Ca", "Ca"], "cartesian_positions_angstrom": [[-4.617, 4.435, -12.324], [-3.109, -0.13, -12.138], [-1.634, 2.758, -12.136], [-7.564, 2.704, -12.137], [-6.155, 0.002, -12.116], [-1.539, 0.888, -10.487], [-6.189, -1.765, -10.425], [-1.512, 6.242, -10.425], [-4.608, 0.853, -10.425], [-3.078, -1.81, -10.397], [-6.125, 3.57, -10.397], [-3.107, 3.57, -10.398], [-6.132, -3.529, -9.791], [-1.531, -0.92, -9.791], [-3.109, 1.785, -9.791], [-4.625, -0.94, -9.764], [-1.58, 4.475, -9.764], [-6.104, 1.794, -9.763], [-4.616, 4.441, -9.681], [-6.16, -3.551, -7.882], [-1.535, -0.883, -7.882], [-3.075, 1.77, -7.882], [-1.543, 4.449, -7.862], [-4.62, -0.896, -7.862], [-6.144, 1.776, -7.862], [-4.615, 4.441, -7.816], [-1.542, 2.666, -7.251], [-6.151, -5.327, -7.251], [-3.076, -0.004, -7.251], [-6.154, 0.0, -7.24], [-4.626, -2.666, -7.227], [-3.073, 5.34, -7.226], [-4.608, 2.656, -7.227], [-4.619, -2.666, -5.337], [-6.153, -0.0, -5.343], [-3.076, -0.002, -5.35], [-4.612, 2.662, -5.337], [0.001, 0.001, -5.35], [-1.54, 2.665, -5.35], [-3.075, 5.333, -5.337], [-6.157, -3.553, -4.722], [-1.538, 4.44, -4.722], [-4.615, -0.888, -4.722], [-6.154, 1.776, -4.722], [-1.537, -0.885, -4.722], [-3.075, 1.774, -4.722], [-4.615, 4.441, -4.72], [-6.153, -3.553, -2.831], [-1.538, 4.441, -2.831], [-4.615, -0.888, -2.831], [-6.153, 1.776, -2.831], [-1.538, -0.888, -2.831], [-3.077, 1.776, -2.831], [-4.615, 4.441, -2.831], [-1.538, 0.888, -2.204], [-3.077, 3.553, -2.204], [-6.153, -1.776, -2.204], [-1.538, 6.217, -2.204], [-3.077, -1.776, -2.204], [-4.615, 0.888, -2.204], [-6.153, 3.553, -2.204], [-1.538, 0.888, -0.317], [-3.077, 3.553, -0.317], [-6.153, -1.776, -0.317], [-1.538, 6.217, -0.317], [-3.077, -1.776, -0.317], [-4.615, 0.888, -0.317], [-6.153, 3.553, -0.317], [-4.615, -2.664, 0.314], [-6.153, 0.0, 0.314], [-3.077, 0.0, 0.314], [-4.615, 2.664, 0.314], [0.0, 0.0, 0.314], [-1.538, 2.664, 0.314], [-3.077, 5.329, 0.314], [-4.615, -2.664, 2.206], [-6.153, 0.0, 2.206], [-3.077, 0.0, 2.206], [-4.615, 2.664, 2.206], [0.0, 0.0, 2.206], [-1.538, 2.664, 2.206], [-3.077, 5.329, 2.206], [-1.538, 0.888, 2.831], [-3.077, 3.553, 2.831], [-6.153, -1.776, 2.831], [-1.538, 6.217, 2.831], [-3.077, -1.776, 2.831], [-4.615, 0.888, 2.831], [-6.153, 3.553, 2.831], [-1.54, 0.888, 4.722], [-3.078, 3.554, 4.722], [-6.153, -1.776, 4.722], [-1.538, 6.229, 4.721], [-3.078, -1.776, 4.735], [-4.626, 0.883, 4.721], [-6.144, 3.547, 4.72], [-6.141, -3.56, 5.329], [-1.538, 4.457, 5.329], [-4.618, -0.888, 5.359], [-6.154, 1.777, 5.362], [-1.538, -0.885, 5.358], [-3.092, 1.77, 5.329], [-4.614, 4.438, 5.359], [-3.1, 1.766, 7.209], [-6.132, -3.563, 7.208], [-1.54, 4.469, 7.208], [-1.536, -0.886, 7.262], [-4.618, 4.439, 7.263], [-4.619, -0.884, 7.263], [-6.155, 1.778, 7.28], [-1.539, 2.666, 7.708], [-3.074, -0.005, 7.888], [-4.613, -2.656, 7.889], [-3.086, 5.33, 7.888], [-4.613, 2.665, 7.904], [-6.157, -0.002, 7.903], [-7.694, 2.67, 7.902], [-1.541, 2.666, 9.517], [-3.056, -0.005, 9.801], [-4.623, -2.64, 9.801], [-3.096, 5.315, 9.8], [-4.598, 2.65, 9.844], [-6.149, -5.302, 9.841], [-6.179, -0.007, 9.842], [-6.214, -3.473, 10.28], [-2.982, 1.79, 10.278], [-1.58, 4.352, 10.279], [-4.606, -0.862, 10.518], [-1.522, -0.908, 10.513], [-4.646, 4.442, 10.52], [-6.156, 1.778, 10.52], [-1.547, 2.654, 12.179], [-6.185, -4.967, 12.91], [-4.287, 2.506, 12.906], [-6.464, -0.228, 12.908], [-3.051, -1.742, 13.061], [-4.554, 0.02, 16.245], [-1.558, 2.576, 15.703], [-5.489, 3.97, 16.283], [-2.277, 6.57, 16.279], [-5.391, -2.272, 19.323], [-2.282, 0.41, 19.347], [-6.186, 1.72, 19.476], [-3.062, 4.331, 19.339], [-6.163, -4.388, 22.561], [-3.012, -1.87, 22.536], [-6.94, -0.507, 22.489], [-3.908, 2.126, 22.594]]}}], "notes_on_the_results": {"notes": ["in 1 of its 2 cells the two crystals have mixed, so the interface isn't abrupt: the barrier there is that of the mixed layer found, and not of the contact's own crystal and face, and the interface energy includes the heat of that reaction, as far as this thin cell and short search let it go", "the search could add or remove atoms at the chemical potentials given, as if from a reservoir, and the interface energy includes what that gained; had the two crystals been their only source, with pure elements left over, the same cells would give 1.02 J/m², or less if those elements reacted in turn"]}, "run_times": ["structure search with the learned potential PET-MAD, 3 runs (148 to 191 atoms): 879 to 1,102 s each on 16 vCPUs (AMD EPYC).", "r²SCAN relaxation in our DFT code, 2 runs (148 to 191 atoms): 184 to 543 s each on 16 vCPUs (AMD EPYC, Intel Xeon).", "r²SCAN single point in our DFT code (191 atoms): 356 s on 16 vCPUs (AMD EPYC).", "r²SCAN single point in our DFT code (148 atoms): 151 s on 16 vCPUs (AMD EPYC)."]}